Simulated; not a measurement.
{"formula": "YbOs2", "space_group": "P6_3/mmc", "property": "magnetic moments under pressure", "method": {"name": "r²SCAN, from cells of slightly less and more volume with the shape and atoms relaxed, at 0 K", "program": "dft", "known_error": "In our tests of r²SCAN on three strongly magnetic metals, the net moment's fall with pressure was within 12% of the measured one in two of them, but three times too small in YFe₂, and in 29 crystals whose d ln m/d ln V was 1 or more, another meta-GGA found no magnetic order in half, and typically differed by a factor of two in the rest."}, "notes": ["The values leave out spin–orbit coupling.", "The remaining notes are on the crystal's structure and ground state.", "r²SCAN binds trivalent Yb too weakly, by about 0.6 eV for each Yb atom beyond its usual error, and divalent YbCl₂ by 0.4, in our tests against measurement. It also puts Yb's filled 4f levels too high, which narrows the gap of a compound of divalent Yb or closes it."], "caution": "Some of these results are doubtful; see the notes after them.", "values": {"log_moment_slope_with_log_volume": null, "hydrostatic_bulk_modulus_GPa": 217}, "structure": {"cell": {"a": 5.257, "c": 8.747}, "sites": [["Yb", "4f", "1/3", "2/3", 0.0661], ["Os", "2a", 0, 0, 0], ["Os", "6h", 0.8277, 0.6554, 0.25]], "relaxed_in": "r²SCAN", "starting_structure": "a calculated one from the Materials Project"}, "ground_state": {"method": "r²SCAN", "program": "dft", "energy_above_hull_meV_per_atom": 0, "magnetic_order": "antiferromagnetic", "kind_of_order_is_decided_in_this_method": false}, "notes_on_the_results": {"notes": ["With 2% less and more volume (steps of 0.02 in ln V), and the shape and atoms relaxed, in the same magnetic order, the pressure changes by +4.53 and −4.17 GPa, which is a bulk modulus of 217 GPa. Each 1% of volume changes a by 0.29% and c by 0.41%.", "The integral of the spin density's size, which is 0.14 μB per atom, changes by −9.18% when squeezed and by +5.00% when stretched. Those make no single slope, as where the spin state changes. The squeezed side alone gives a d ln m/d ln V of 4.59 and the stretched side 2.50, and neither counts as a result.", "The remaining notes are on the crystal's structure and ground state.", "The magnetic order is undecided, since the lowest states are too close to rank with confidence. DFT often gives a metal weak moments that the real one lacks, so this one's may not be real.", "Spin–orbit coupling takes the ground state's density of states at the Fermi level from 1.44 to 2.04 per eV per atom. So large a change may come from a sharp peak, and is then unreliable.", "Spin–orbit coupling takes the ground state's largest spin moment from 0.38 to 0.07 μB."]}, "run_times": {"this_property": ["r²SCAN relaxation in a fixed cell, 6 runs (24 atoms, 224 k-points, spin-polarised): from 7.2 min (3 steps) to 12 min (5 steps) on 16 vCPUs (AMD EPYC), summing to 58 min.", "r²SCAN relaxation in a fixed cell, 2 runs (24 atoms, 224 k-points, spin-polarised, 3 steps): 20 min each on 32 vCPUs (AMD EPYC).", "r²SCAN relaxation in a fixed cell, with its SCF unconverged, 2 runs (24 atoms, 224 k-points, spin-polarised): 6.2 to 6.6 min each on 16 vCPUs (AMD EPYC).", "Together these used 40 vCPU-hours."]}}